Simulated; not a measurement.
{"formula": "C16H10O5", "space_group": "Pc", "property": "spin–orbit splittings at the band edges", "method": {"name": "r²SCAN with spin–orbit coupling", "program": "dft", "known_error": "In our tests on 11 semiconductors with no atom heavier than tellurium, r²SCAN's split-off energies were typically 5% under the measured ones (in Carrier and Wei, arXiv:cond-mat/0403409), while its gaps are usually too narrow, and its spin splittings have had only one test against measurement (Sakano et al., arXiv:1205.3005)."}, "notes": ["The bands, and so the gap, were made self-consistent with spin–orbit coupling, with no atom moved.", "Coordinates of k are in the reciprocal axes of the conventional cell.", "The remaining notes are on the crystal's structure and ground state.", "In a crystal of molecules, the gap in r²SCAN+rVV10 was typically 35 to 45% narrower than by G₀W₀ in our tests."], "structure": {"cell": {"a": 4.232, "b": 6.433, "c": 22.244, "beta": 99.68}, "sites": [["C", "2a", 0, -0.0032, 0], ["C", "2a", 0.032, 0.4364, 0.7693], ["C", "2a", 0.0485, 0.2658, 0.9258], ["C", "2a", 0.0986, 0.0635, 0.9467], ["C", "2a", 0.1787, 0.2883, 0.8678], ["C", "2a", 0.2592, 0.0503, 0.4031], ["C", "2a", 0.3676, 0.1393, 0.1738], ["C", "2a", 0.4494, 0.3246, 0.1482], ["C", "2a", 0.5012, 0.0864, 0.2336], ["C", "2a", 0.6725, 0.4508, 0.1839], ["C", "2a", 0.7188, 0.2159, 0.2694], ["C", "2a", 0.8036, 0.3975, 0.2431], ["C", "2a", 0.7973, 0.3457, 0.0105], ["C", "2a", 0.8144, 0.3513, 0.6694], ["C", "2a", 0.846, 0.1412, 0.0315], ["C", "2a", 0.8984, 0.4112, 0.9571], ["H", "2a", 0.0418, 0.1607, 0.5168], ["H", "2a", 0.1965, 0.0339, 0.1479], ["H", "2a", 0.2805, 0.5109, 0.281], ["H", "2a", 0.3793, 0.3968, 0.8705], ["H", "2a", 0.3427, 0.3695, 0.1023], ["H", "2a", 0.4302, 0.0569, 0.7526], ["H", "2a", 0.6799, 0.4565, 0.0362], ["H", "2a", 0.8145, 0.176, 0.3162], ["H", "2a", 0.7623, 0.0933, 0.0728], ["H", "2a", 0.8571, 0.4314, 0.4404], ["O", "2a", 0.0204, 0.2869, 0.7205], ["O", "2a", 0.303, 0.0841, 0.8575], ["O", "2a", 0.3449, 0.2292, 0.4028], ["O", "2a", 0.7798, 0.2528, 0.6227], ["O", "2a", 0.9332, 0.3449, 0.8203]], "relaxed_in": "r²SCAN+rVV10", "starting_structure": "a measured one from the Crystallography Open Database"}, "values": {"r²SCAN_gap_without_the_coupling_eV": 3.53, "r²SCAN_gap_with_the_coupling_eV": 3.53, "valence_top_at": "zone-boundary point k = (0.5, 0, 0)", "conduction_bottom_at": "zone-boundary point k = (0, 0.5, 0)", "valence_spin_splitting_meV": 0, "conduction_spin_splitting_meV": 0, "conduction_spin_splitting_coefficient_α_eV_Å": "under 0.05"}, "ground_state": {"method": "r²SCAN+rVV10", "program": "dft", "energy_above_hull_meV_per_atom": 245, "magnetic_order": "none"}, "notes_on_the_results": {"notes": ["Without the coupling, neither edge is a threefold level that lies clear of the other bands, so no split-off energy is given.", "Spins at the valence edge: the band's two branches lie within 1 meV of each other. At the zone-boundary point k = (0.5, 0, 0) the level is fourfold, or nearly, so no one linear coefficient describes it.", "Spins at the conduction edge: the band's two branches lie within 1 meV of each other. Near the zone-boundary point k = (0, 0.5, 0) they have no splitting that is linear in k, or one with a coefficient under 0.05 eV Å.", "The remaining notes are on the crystal's structure and ground state.", "Its volume ends 7% smaller than in the measured structure from which it began. The calculation leaves out thermal and zero-point expansion."]}, "run_times": {"this_property": ["r²SCAN single point, 2 runs (62 atoms): 13 s (18 k-points) and 16 s (70 k-points) on 16 vCPUs.", "r²SCAN single point with band energies, 2 runs (62 atoms, 18 k-points): 32 s (bands at 16 k-points) and 44 s (bands at 55 k-points) on 16 vCPUs (Intel Xeon).", "r²SCAN+SOC single point with band energies (62 atoms, 18 k-points, with a search for the band edges over many further k-points): 94 s on 16 vCPUs (AMD EPYC).", "Together these used 53 vCPU-minutes."]}}